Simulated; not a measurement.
{"formula": "CH3CoNa3O7P2", "space_group": "P2_1/m", "property": "dielectric response", "method": {"name": "r²SCAN+rVV10 finite displacements for the vibrations and the Born charges, by forces and Berry phases, and HSE06 perturbation theory for the electronic permittivity, at 0 K, in its magnetic order", "program": "dft", "known_error": "In our tests of this method on magnetic insulators in which HSE06 gave a value, most of them with a U, the electronic permittivity was typically 5% from the measured one (12 crystals, whose mean errors reached 10%), and the static one typically 7% (15, many measured at room temperature, whose mean errors reached 21%), but no tested crystal was molecular or hydrogen-bonded."}, "notes": ["Perturbation theory here doesn't take r²SCAN with spin, so the electronic permittivity is HSE06's, on the same structure.", "Harmonic stretches of bonds to H lie several per cent above the real ones.", "Any group that turns in the real crystal, and would add to the static permittivity, is held here in one orientation.", "The indices and the reflectance, at normal incidence, hold well below the gap and above the vibrations, and the polarisability is by Clausius and Mossotti's relation. A single permittivity is a mean over directions, and the single index and the reflectance follow from the mean electronic permittivity. The principal indices are listed lowest first, and the birefringence is their spread.", "Tensors have x along a and y in the plane of a and b, and a Born tensor is that of the atom at its site's listed position, with a row for each direction of the field. An element's sites are numbered in the structure's order.", "The listed frequencies are harmonic, at Γ and transverse, with each degenerate set given once. Stability away from Γ wasn't calculated.", "The remaining notes are on the crystal's structure and ground state.", "Without a U, the gap in r²SCAN+rVV10 of a compound with moments on an open d shell can be several times too narrow.", "r²SCAN+rVV10 can choose the wrong magnetic order, or give one to a crystal that really has none."], "structure": {"cell": {"a": 7.588, "b": 7.291, "c": 7.862, "beta": 117.97}, "sites": [["Na", "2e", 0.382, 0.25, 0.2731], ["Na", "4f", 0.2005, 0.002, 0.4731], ["Co", "2a", 0, 0, 0], ["H", "2e", 0.121, 0.25, 0.8796], ["H", "4f", 0.4738, 0.13, 0.9545], ["C", "2e", 0.5645, 0.25, 0.9637], ["P", "2e", 0.6032, 0.25, 0.7536], ["P", "2e", 0.7851, 0.25, 0.1979], ["O", "2e", 0.1035, 0.25, -0.0066], ["O", "2e", 0.3977, 0.25, 0.5763], ["O", "2e", 0.7068, 0.25, 0.3456], ["O", "4f", 0.095, 0.5748, 0.7827], ["O", "4f", 0.2826, 0.5733, 0.2381]], "relaxed_in": "r²SCAN+rVV10", "starting_structure": "a measured one from the Crystallography Open Database"}, "values": {"static_permittivity": 5.3, "electronic_permittivity": 2.46, "ionic_permittivity": 2.85, "refractive_index": 1.57, "principal_refractive_indices": [1.558, 1.565, 1.581], "birefringence": 0.023, "reflectance_below_the_gap": 0.049, "electronic_polarisability_Å3_per_formula_unit": 15.0, "static_permittivity_tensor": [[5.54, 0, -0.35], [0, 5.7, 0], [-0.35, 0, 4.68]], "electronic_permittivity_tensor": [[2.45, 0, -0.01], [0, 2.5, 0], [-0.01, 0, 2.43]], "born_charges_e": [{"site": "Na1", "mean": 1.1, "tensor": [[1.08, 0, 0.06], [0, 1.12, 0], [-0.05, 0, 1.09]]}, {"site": "Na2", "mean": 1.08, "tensor": [[1.0, 0.09, -0.02], [-0.03, 0.98, -0.03], [0.02, -0.01, 1.25]]}, {"site": "Co", "mean": 2.11, "tensor": [[2.15, -0.12, 0.12], [-0.14, 2.56, -0.3], [0.12, -0.15, 1.61]]}, {"site": "H1", "mean": 0.33, "tensor": [[0.35, 0, 0.1], [0, 0.44, 0], [0.09, 0, 0.19]]}, {"site": "H2", "mean": 0.03, "tensor": [[0.02, -0.05, -0.01], [-0.1, 0.03, -0.01], [0, 0, 0.04]]}, {"site": "C", "mean": -0.73, "tensor": [[-0.65, 0, 0.1], [0, -0.45, 0], [0.05, 0, -1.09]]}, {"site": "P1", "mean": 2.95, "tensor": [[2.85, 0, 0.11], [0, 3.14, 0], [0.12, 0, 2.87]]}, {"site": "P2", "mean": 2.87, "tensor": [[2.94, 0, -0.14], [0, 3.13, 0], [-0.14, 0, 2.53]]}, {"site": "O1", "mean": -1.3, "tensor": [[-1.17, 0, -0.14], [0, -2.09, 0], [-0.15, 0, -0.65]]}, {"site": "O2", "mean": -1.62, "tensor": [[-1.51, 0, -0.55], [0, -1.18, 0], [-0.58, 0, -2.18]]}, {"site": "O3", "mean": -1.59, "tensor": [[-1.78, 0, 0.63], [0, -1.17, 0], [0.67, 0, -1.84]]}, {"site": "O4", "mean": -1.56, "tensor": [[-1.59, -0.54, 0.11], [-0.64, -1.86, -0.01], [0.04, -0.07, -1.23]]}, {"site": "O5", "mean": -1.6, "tensor": [[-1.56, -0.57, -0.22], [-0.6, -1.9, -0.13], [-0.13, -0.03, -1.32]]}], "infrared_active_frequencies_cm-1": [88, 110, 111, 133, 144, 150, 152, 154, 170, 177, 183, 204, 208, 213, 225, 241, 247, 270, 284, 287, 304, 320, 351, 356, 368, 375, 399, 460, 478, 496, 512, 525, 536, 596, 655, 737, 777, 799, 828, 949, 996, 1037, 1063, 1082, 1095, 1123, 1173, 1392, 3028, 3077, 3776], "permittivity_that_each_adds": [0.13, 0.23, 0.02, 0.08, 0.04, 0.01, 0.01, 0.03, 0.11, 0.09, 0.03, 0.26, 0.1, 0.01, 0.39, 0.04, 0.2, 0.09, 0.0, 0.12, 0.12, 0.01, 0.01, 0.0, 0.0, 0.02, 0.02, 0.06, 0.01, 0.06, 0.05, 0.0, 0.13, 0.0, 0.04, 0.01, 0.01, 0.03, 0.05, 0.02, 0.02, 0.01, 0.09, 0.05, 0.04, 0.0, 0.02, 0.0, 0.0, 0.0, 0.0], "other_optical_frequencies_cm-1": [101, 103, 107, 130, 138, 140, 143, 155, 176, 182, 198, 215, 238, 251, 259, 284, 285, 299, 303, 325, 327, 353, 362, 408, 459, 460, 479, 525, 536, 543, 588, 619, 741, 769, 794, 799, 943, 1014, 1026, 1065, 1089, 1093, 1105, 1162, 1424, 3032, 3081, 3775], "highest_polar_longitudinal_frequency_cm-1": 3776}, "ground_state": {"method": "r²SCAN+rVV10", "program": "dft", "energy_above_hull_meV_per_atom": 74, "magnetic_order": "antiferromagnetic"}, "notes_on_the_results": {"notes": ["Of the 2.85 that the ions add to the mean permittivity, 0.39 comes from the vibration at 225 cm⁻¹ (kinetic energy 38% Na, 30% Co and 21% O) and 0.26 from that at 204 cm⁻¹ (58% O, 22% Co and 10% P). The lowest vibration that adds 0.1 or more is at 88 cm⁻¹ (39% O, 34% Co and 18% Na), and adds 0.13. The polar vibrations' mean frequency, weighted by what each adds and taken over inverse squares, is 189 cm⁻¹.", "The lowest optical vibration's kinetic energy is 39% O, 34% Co and 18% Na, and the highest one's 94% H.", "The structure's symmetry forbids piezoelectricity.", "For comparison, the crystal was relaxed again and calculated wholly in PBEsol, with a U of 3.32 eV on Co, without dispersion forces. Its volume there is 3.1% larger. Its gap on the k-mesh is then 3.09 eV. That gives a mean electronic permittivity of 2.67 and a static one of 5.80, with the lowest vibration at 83 cm⁻¹. That relaxation, and any run in PBEsol with phonons or Berry phases, count in this record's times, but not in its values."]}, "run_times": {"this_property": ["r²SCAN+rVV10 finite-difference Γ-point phonons with their ground state (34 atoms, 48 k-points, spin-polarised): 38 min on 16 vCPUs (AMD EPYC).", "r²SCAN+rVV10 single point with Berry-phase polarisation, 60 runs (34 atoms, 4×4×4 k-mesh, spin-polarised): 18 s to 2.4 min each on 16 vCPUs, summing to 73 min.", "HSE06 single point (34 atoms, 16 k-points, spin-polarised): 1.7 min on 16 vCPUs (AMD EPYC).", "HSE06 DFPT permittivity and Born charges with their ground state (34 atoms, 16 k-points, further k-points of its own for the field's response, spin-polarised): 19 min on 32 vCPUs (Intel Xeon).", "PBEsol+U single point, 3 runs (34 atoms, spin-polarised): from 14 s (36 k-points) to 43 s (5×5×5 k-mesh) on 16 vCPUs (Intel Xeon), summing to 74 s.", "PBEsol+U search for the lowest filling of the orbitals (34 atoms, 8 k-points, spin-polarised, light settings): 2.2 min on 4 vCPUs (Intel Xeon).", "PBEsol+U relaxation (34 atoms, 36 k-points, spin-polarised, 7 steps): 77 s on 16 vCPUs (Intel Xeon).", "PBEsol+U single point with band energies, 2 runs (34 atoms, 5×5×5 k-mesh, spin-polarised): 60 s (bands at 56 k-points) and 82 s (bands at 109 k-points) on 16 vCPUs (Intel Xeon).", "PBEsol+U DFPT Γ-point phonons, permittivity and Born charges with their ground state (34 atoms, 36 k-points, spin-polarised): 2.1 h on 16 vCPUs (Intel Xeon).", "Together these used 75 vCPU-hours."]}}